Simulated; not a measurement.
{"formula": "Ca3LaMg8", "space_group": "R3m", "property": "orbital make-up of the electronic states", "method": {"name": "r²SCAN, with Löwdin's projections of the states", "program": "our DFT code", "known_error": "In our tests on 61 crystals, our DFT code and VASP agreed within 0.05 eV on a centre and 1 point on a share nine times in ten, but another choice of orbitals often changes a share by 10 to 60% of itself, and typically moves a centre by 0.1 eV, or by 0.3 for an early metal's d and 0.7 for a metal's p."}, "notes": ["Our DFT code projects the states on free atoms' orbitals, made orthogonal by Löwdin's method, and our own script averages over energy, so counts and shares are approximate.", "A shell's centre is the mean energy of the middle 80% of its filled states, over all its element's atoms, and its marks are the means around their 10% and 90% points. Its count includes its share of the bonds, so a formally empty shell has one too.", "Energies are from the Fermi level, and states are counted down to −12 eV, or −17 for La 5d. A shell may have gaps between its marks, so its centre is a mean and needn't be a level. Weight in a distant band can pull a mark far out, and the centre too.", "Densities of states are of both spins, and are converged to about 5%, except beside narrow peaks and in dips. Those at the Fermi level are averaged over about 0.1 eV, so beside a steep edge they take in its tail.", "The empty d shell of Ca is projected on for the shares, and not for the counts.", "The d shells of Ca and La are wide enough to take in part of the neighbours' states, so their weight in the filled states and at the Fermi level can be too high.", "The f shell of La is empty in the free atom, so its count is mixed in from other states, and its weight in the filled states and at the Fermi level depends much on the projection."], "caution": "Some of these results are doubtful; see the notes after them.", "values": {"filled_shells": {"La 5d": {"electrons_per_atom": 3.1, "centre_eV": -1.08, "lower_mark_eV": -3.0, "upper_mark_eV": -0.2}, "La 4f": {"electrons_per_atom": 0.1, "centre_eV": -0.6, "lower_mark_eV": -2.0, "upper_mark_eV": -0.1}}, "states_at_the_fermi_level_per_eV_per_atom": 0.66, "mean_states_per_eV_per_atom_in_ranges_from_the_fermi_level": {"−1.5 to 0 eV": 0.58, "−0.3 to 0 eV": 0.76, "0 to 0.3 eV": 0.57, "0 to 1.5 eV": 0.75}, "shares_at_the_fermi_level_percent": {"Ca 3d": 28, "La 5d": 20, "La 4f": 2, "the rest": 51}, "states_at_the_fermi_level_per_eV_per_atom_of_its_element": {"Ca 3d": 0.73, "La 5d": 1.54, "La 4f": 0.13}}, "structure": {"cell": {"a": 6.213, "c": 30.511}, "sites": [["Ca", "3a", 0, 0, 0], ["Ca", "3a", 0, 0, 0.1253], ["Ca", "3a", 0, 0, 0.4999], ["La", "3a", 0, 0, 0.6243], ["Mg", "3a", 0, 0, 0.3122], ["Mg", "3a", 0, 0, 0.8121], ["Mg", "9b", 0.167, 0.833, 0.3957], ["Mg", "9b", 0.1671, 0.8329, 0.8958]], "relaxed_in": "r²SCAN", "starting_structure": "a calculated one from the Alexandria database"}, "ground_state": {"method": "r²SCAN", "program": "our DFT code", "energy_above_hull_meV_per_atom": 4, "magnetic_order": "none"}, "notes_on_the_results": {"notes": ["Within 1.5 eV of the Fermi level the density of states, per eV and atom and averaged over about 0.1 eV, is highest (0.95) at +0.85 eV. Within 1.5 eV of the Fermi level it is lowest (0.38) at −1.15 eV.", "The rest of the states lies in shells that aren't named, such as most elements' outer s, or in no orbital, as between the atoms. At the Fermi level it is so large that the named shells are a poor description. Most metals' empty p shells aren't projected on, so their neighbours' counts and shares take in part of that weight."]}, "run_times": {"this_property": ["Our DFT code, r²SCAN single point with density of states, 2 runs (12 atoms, 7×7×7 k-mesh, 13×13×13 k-mesh for the density of states): 76 to 79 s each on 16 vCPUs (AMD EPYC).", "Of these, the runs added for the analysis of the shells (methods run: r²SCAN) used 20 vCPU-minutes.", "Of these, the runs added for the analysis of the Fermi level (methods run: r²SCAN) used 21 vCPU-minutes.", "A calculation may also rest on runs that weren't added for it."]}}